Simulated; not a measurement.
{"formula": "Fe2Pd6Al", "space_group": "Fmmm", "property": "Bader charges", "method": {"name": "r²SCAN, with Bader's analysis of the density", "program": "our DFT code", "known_error": "In our tests on over 100 crystals, our DFT code's and VASP's mean charges of an element differed by 0.01 e in the median, and by about 0.3 e at most, in perchlorates, where our DFT code's match a calculation with all the electrons."}, "notes": ["Sites are numbered by element in the order of the structure's list, and are given only where an element's atoms differ by 0.05 e or more.", "A Bader charge is not an oxidation state: in a salt it's usually smaller, and in an alloy it also counts how the atoms share the space.", "Our own script averages the atoms' charges, and gives any maximum of the density on a bond between two like atoms of a non-metal or metalloid to those atoms.", "Electrons between the atoms, as in an electride, count as an atom's unless the density has a maximum there.", "The remaining notes are on the crystal's structure and ground state.", "r²SCAN puts the magnetic metals Cr, Fe and Co too low in energy beside many of their compounds, so one that has been made can seem unstable, most of all where that element is among its competing phases.", "r²SCAN can give a metal moments that are too large, or that the real one lacks, and can choose the wrong order."], "structure": {"cell": {"a": 4.142, "b": 10.018, "c": 12.446}, "sites": [["Fe", "8i", 0, 0, 0.3326], ["Pd", "8h", 0, 0.3483, 0], ["Pd", "16m", 0, 0.1527, 0.166], ["Al", "4a", 0, 0, 0]], "relaxed_in": "r²SCAN", "starting_structure": "a calculated one from the Alexandria database"}, "values": {"mean_charges_e": {"Fe": 0.78, "Pd": -0.59, "Al": 1.96}, "charges_of_unlike_sites_e": {"Pd1": -0.67, "Pd2": -0.55}, "mean_basin_volumes_Å3": {"Fe": 10.2, "Pd": 17.2, "Al": 5.7}}, "ground_state": {"method": "r²SCAN", "program": "our DFT code", "energy_above_hull_meV_per_atom": 20, "magnetic_order": "ferromagnetic"}, "run_times": {"this_property": ["Our DFT code, r²SCAN single point with Bader charges (9 atoms, 648 k-points, spin-polarised): 39 s on 16 vCPUs (AMD EPYC)."]}}